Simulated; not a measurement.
{"material": "amorphous In₆₁Sn₃₉ oxide", "family": "amorphous oxide semiconductors", "design": {"base": "In", "second": "Sn", "second_percent": 39, "third": null, "third_percent": 0, "fourth": null, "fourth_percent": 0}, "nominal_atomic_percent": {"In": 22.63, "O": 62.89, "Sn": 14.47}, "method": "One cell of this glass, which learned potentials quenched from the melt and DFT then relaxed. One cell's values scatter about the glass's. Springs kept the hot anions from pairing. So fast a quench leaves more disorder than a real glass has, and the composition may really crystallise or unmix. VASP then calculated the cells in r²SCAN+rVV10 at one k-point, without spin. A cell counts as relaxed if no force is over 0.15 eV/Å. A learned potential proposes how the ions follow a strain or a field, and directions in which it slides are pinned. That can leave one cell's modulus a fifth too high. The moduli are Voigt's averages, an upper bound. Neighbours are counted within 1.32 times the cation's usual distance to its three nearest anions, and their means are over the cations. The mean bond length averages each kind of bond's median. The formation energy is from the elements' crystals and molecules, whose runs had their own cutoff and k-meshes, with no correction. The electrons' responses are plain r²SCAN's. ε∞ is from our DFT code, by perturbation theory on a 3×3×3 mesh, with the cells as VASP had relaxed them. The ions' part of κ is VASP's, with Born charges from a finite field at one k-point. The spectrum is VASP's, of independent electrons on a 3×3×3 mesh, with the empty bands raised by HSE06's shift. Tauc's line is fitted where α is 30,000 to 200,000 per cm, and no gap is given where it ends well below the cells' lowest transitions. The index is at 633 nm, from our DFT code's ε∞, with that spectrum's dispersion.", "check_against_measurements": {"summary": "Against measurements on dense films and bulk glasses of oxides and oxynitrides, this method's mean error, and its root-mean-square error in a change, were: density 1% low and 5% (45 cases); Young's modulus 18% low and 21% (29 cases); index 1% high and 3% (34 cases); dielectric constant κ 3% low and 37% (76 cases); Tauc gap 13% low and 23% (31 cases, and 1 with no value). Over amorphous materials of all sorts, they were 1% high and 2% for 50 bond lengths, and 1% high and 13% for 53 coordination numbers. No formation energy or thermal conductivity was compared. Those cases had ε∞ from VASP's finite field at one k-point, so the index and κ with our DFT code's ε∞ haven't been compared with measurements.", "properties": {"density": {"bar": "met", "least_change_taken_as_resolved": "12%"}, "Young's modulus": {"bar": "missed, with an error in a change of 21% (23% among films), against a bar of 11% and 64% for predicting no change", "least_change_taken_as_resolved": "26%"}, "refractive index": {"bar": "missed, with an error in a change of 4.1% among films, against a bar of 3.5% and 19% for predicting no change", "least_change_taken_as_resolved": "7%"}, "dielectric constant κ": {"bar": "missed, with an error in a change of 37% (45% among films), against a bar of 15% and 90% for predicting no change", "least_change_taken_as_resolved": "57%"}, "mean bond length": {"bar": "missed, with an error in a change of 2.7% among films, against a bar of 2% and 22% for predicting no change", "least_change_taken_as_resolved": "4%"}, "mean coordination number": {"bar": "missed, with an error in a change of 13% (15% among films), against a bar of 10% and 69% for predicting no change", "least_change_taken_as_resolved": "17%"}}}, "atoms_in_the_cell": {"In": 22, "O": 61, "Sn": 14}, "density_g_per_cm3": 6.885, "youngs_modulus_gpa": 136.043, "mean_coordination": 5.778, "mean_bond_length_angstrom": 2.123, "formation_energy_ev_per_atom": -1.801, "static_dielectric_constant": 15.742, "refractive_index": 2.188, "bulk_modulus_gpa": 132.675, "shear_modulus_gpa": 51.178, "electronic_dielectric_constant": 4.484, "hse06_gap_between_levels_at_gamma_ev": 2.115, "failures": [], "structure_from_the_learned_potential": {"cubic_cell_side_angstrom": 10.767, "positions_angstrom": {"In": [[2.342, 3.252, 3.31], [1.691, 7.726, 4.617], [1.493, 9.776, 8.604], [7.681, 10.501, 2.576], [7.228, 2.246, 10.564], [1.527, 2.729, 9.933], [9.588, 4.969, 9.697], [8.804, 2.532, 4.813], [4.322, 4.252, 0.643], [9.335, 7.423, 7.968], [5.455, 2.395, 3.152], [3.908, 4.561, 6.009], [7.458, 5.113, 1.897], [9.409, 5.737, 4.34], [0.646, 0.092, 3.203], [2.204, 1.648, 6.231], [3.918, 10.481, 3.825], [4.021, 0.491, 0.816], [9.024, 8.073, 1.02], [4.071, 9.192, 6.816], [1.082, 5.671, 1.552], [2.605, 6.274, 9.072]], "O": [[3.068, 5.104, 2.185], [8.552, 1.283, 1.12], [5.956, 3.055, 9.073], [10.721, 8.929, 7.435], [3.816, 2.697, 7.175], [4.744, 4.197, 4.043], [2.932, 4.297, 9.951], [0.227, 9.345, 4.558], [4.064, 7.889, 2.224], [3.042, 0.16, 7.606], [5.668, 5.985, 1.433], [8.513, 3.965, 3.256], [6.11, 3.333, 1.338], [7.246, 1.375, 3.856], [2.484, 5.428, 7.255], [0.451, 6.223, 5.209], [4.701, 1.389, 4.914], [8.078, 9.127, 7.338], [0.979, 9.568, 10.645], [5.408, 0.248, 2.355], [7.66, 5.75, 8.5], [0.79, 3.031, 7.861], [9.712, 4.09, 5.801], [1.212, 7.556, 2.542], [8.857, 3.448, 8.373], [2.006, 3.642, 5.35], [0.213, 0.787, 6.438], [5.516, 5.168, 7.186], [7.049, 8.695, 1.586], [5.821, 0.157, 7.548], [3.905, 9.251, 0.047], [3.423, 6.47, 4.882], [8.523, 6.943, 5.868], [8.222, 9.492, 4.498], [5.83, 0.562, 10.119], [9.342, 6.969, 10.112], [0.469, 4.137, 2.833], [6.399, 6.701, 3.953], [2.466, 10.266, 2.183], [8.524, 0.844, 6.251], [6.932, 2.846, 6.016], [2.176, 1.236, 4.142], [6.398, 8.368, 9.587], [8.521, 3.917, 0.465], [8.81, 9.603, 10.205], [3.197, 1.469, 9.978], [8.285, 1.092, 8.989], [9.805, 9.857, 1.948], [0.522, 1.615, 1.023], [5.641, 7.842, 6.858], [10.06, 1.657, 3.432], [9.146, 6.388, 2.29], [4.642, 6.477, 9.928], [2.84, 8.218, 8.203], [0.293, 4.147, 0.181], [2.896, 9.312, 5.144], [0.27, 0.877, 9.234], [5.664, 9.699, 5.105], [1.752, 6.919, 0.036], [10.708, 5.83, 8.124], [3.641, 2.417, 1.864]], "Sn": [[9.906, 2.947, 1.816], [6.463, 0.776, 5.688], [9.86, 1.773, 7.825], [7.055, 3.961, 7.623], [10.157, 0.122, 0.173], [2.279, 8.539, 1.118], [4.588, 1.51, 8.547], [7.262, 10.122, 8.974], [4.543, 6.174, 3.296], [5.394, 7.973, 0.631], [9.702, 9.889, 5.958], [0.721, 4.74, 6.599], [6.959, 8.075, 5.286], [5.915, 6.728, 8.438]]}}, "structure_relaxed_by_dft": {"cubic_cell_side_angstrom": 10.759, "positions_angstrom": {"In": [[2.328, 3.232, 3.296], [1.686, 7.716, 4.621], [1.5, 9.771, 8.605], [7.673, 10.49, 2.58], [7.22, 2.247, 10.558], [1.523, 2.723, 9.925], [9.593, 4.963, 9.698], [8.787, 2.531, 4.808], [4.314, 4.26, 0.628], [9.328, 7.42, 7.972], [5.453, 2.397, 3.136], [3.907, 4.552, 5.994], [7.456, 5.107, 1.894], [9.396, 5.728, 4.345], [0.645, 0.089, 3.193], [2.207, 1.637, 6.213], [3.924, 10.462, 3.813], [4.019, 0.494, 0.81], [9.027, 8.064, 1.027], [4.069, 9.186, 6.812], [1.069, 5.674, 1.568], [2.591, 6.262, 9.058]], "O": [[3.063, 5.098, 2.181], [8.546, 1.282, 1.118], [5.944, 3.057, 9.067], [10.718, 8.922, 7.435], [3.817, 2.692, 7.161], [4.773, 4.203, 4.032], [2.93, 4.281, 9.926], [0.238, 9.341, 4.566], [4.064, 7.891, 2.231], [3.04, 0.159, 7.595], [5.674, 5.989, 1.423], [8.497, 3.958, 3.257], [6.106, 3.338, 1.328], [7.237, 1.373, 3.854], [2.488, 5.425, 7.239], [0.451, 6.208, 5.2], [4.686, 1.397, 4.9], [8.069, 9.123, 7.332], [0.97, 9.555, 10.64], [5.412, 0.242, 2.345], [7.645, 5.758, 8.511], [0.782, 3.028, 7.856], [9.697, 4.083, 5.804], [1.2, 7.561, 2.545], [8.847, 3.451, 8.373], [2.005, 3.634, 5.337], [0.215, 0.785, 6.437], [5.507, 5.166, 7.178], [7.045, 8.693, 1.573], [5.813, 0.162, 7.541], [3.9, 9.244, 0.039], [3.423, 6.462, 4.877], [8.513, 6.93, 5.877], [8.233, 9.475, 4.489], [5.821, 0.564, 10.114], [9.352, 6.963, 10.113], [0.458, 4.132, 2.843], [6.398, 6.704, 3.95], [2.468, 10.262, 2.174], [8.515, 0.845, 6.249], [6.918, 2.845, 6.023], [2.177, 1.225, 4.129], [6.385, 8.364, 9.576], [8.517, 3.912, 0.467], [8.798, 9.595, 10.196], [3.175, 1.445, 9.956], [8.271, 1.098, 8.978], [9.795, 9.846, 1.954], [0.528, 1.607, 1.035], [5.638, 7.838, 6.843], [10.051, 1.653, 3.439], [9.15, 6.375, 2.293], [4.633, 6.461, 9.925], [2.842, 8.208, 8.197], [0.302, 4.141, 0.194], [2.909, 9.292, 5.134], [0.253, 0.885, 9.232], [5.676, 9.703, 5.088], [1.771, 6.904, 0.047], [10.707, 5.825, 8.122], [3.638, 2.418, 1.844]], "Sn": [[9.897, 2.939, 1.82], [6.445, 0.789, 5.687], [9.845, 1.777, 7.816], [7.048, 3.969, 7.624], [10.144, 0.12, 0.176], [2.274, 8.534, 1.118], [4.577, 1.51, 8.539], [7.253, 10.117, 8.968], [4.543, 6.168, 3.292], [5.387, 7.971, 0.63], [9.701, 9.884, 5.957], [0.722, 4.733, 6.595], [6.963, 8.076, 5.28], [5.896, 6.727, 8.427]]}}, "run_times": ["r²SCAN response to a field in our DFT code, 4 runs (97 atoms): 27 to 28 s each on one H100."]}